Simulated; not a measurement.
{"formula": "ThSnCl6", "space_group": "P-31c", "property": "spin–orbit splittings at the band edges", "method": {"name": "r²SCAN with spin–orbit coupling", "program": "dft", "known_error": "In our tests on 11 semiconductors with no atom heavier than tellurium, r²SCAN's split-off energies were typically 5% under the measured ones (in Carrier and Wei, arXiv:cond-mat/0403409), while its gaps are usually too narrow, and its spin splittings have had only one test against measurement (Sakano et al., arXiv:1205.3005)."}, "notes": ["The bands, and so the gap, were made self-consistent with spin–orbit coupling, with no atom moved.", "The crystal has an inversion, which with time reversal keeps every level twofold, so no band's spins are split.", "Coordinates of k are in the reciprocal axes of the conventional cell.", "The remaining notes are on the crystal's structure and ground state.", "The gap of a halide in r²SCAN+rVV10 is typically 25 to 35% too narrow, by our tests.", "With spin–orbit coupling a gap in r²SCAN+rVV10 is usually too narrow, so it needn't be nearer the real one than the gap without."], "structure": {"cell": {"a": 6.644, "c": 12.709}, "sites": [["Th", "2c", "1/3", "2/3", 0.25], ["Sn", "2b", 0, 0, 0], ["Cl", "12i", -0.0058, 0.3444, 0.1277]], "relaxed_in": "r²SCAN+rVV10", "starting_structure": "a calculated one, made by putting other elements into a structure from the Materials Project or the Crystallography Open Database and relaxing it with the learned potential PET-OMat"}, "values": {"r²SCAN_gap_without_the_coupling_eV": 3.42, "r²SCAN_gap_with_the_coupling_eV": 3.24, "valence_top_at": "Γ", "conduction_bottom_at": "near k = (0.33, 0.33, 0.42)", "valence_spin_splitting_meV": 0, "valence_spin_splitting_coefficient_α_eV_Å": 0, "conduction_spin_splitting_meV": 0, "conduction_spin_splitting_coefficient_α_eV_Å": 0}, "ground_state": {"method": "r²SCAN+rVV10", "program": "dft", "energy_above_hull_meV_per_atom": 75, "magnetic_order": "none"}, "notes_on_the_results": {"notes": ["Without the coupling, neither edge is a threefold level that lies clear of the other bands, so no split-off energy is given."]}, "run_times": {"this_property": ["r²SCAN single point, 2 runs (16 atoms): 7 s (108 k-points) and 8 s (32 k-points) on 4 vCPUs (AMD EPYC).", "r²SCAN single point with band energies (16 atoms, 32 k-points, bands at 30 k-points): 8 s on 16 vCPUs (Intel Xeon).", "r²SCAN single point with band energies, 2 runs (16 atoms, 32 k-points): 10 s (bands at 23 k-points) and 15 s (bands at 15 k-points) on 4 vCPUs.", "r²SCAN+SOC single point with band energies (16 atoms, 32 k-points, with a search for the band edges over many further k-points): 26 s on 16 vCPUs (Intel Xeon).", "Together these used 12 vCPU-minutes."]}}